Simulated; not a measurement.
{"material": "GaN/Al₀.₁₂₅Ga₀.₈₇₅N on GaN(0001)", "family": "junctions of wurtzite nitrides and oxides", "design": {"substrate": "GaN", "face": "0001", "first": "GaN", "second": "Al0.125Ga0.875N"}, "junction": "GaN/Al₀.₁₂₅Ga₀.₈₇₅N on GaN(0001)", "substrate": "GaN", "face": "0001", "method": "VASP. Each layer is strained to the substrate's lattice and relaxed in r²SCAN+rVV10. Its band edges are HSE06's, plus the shift that spin–orbit coupling gives the valence edge in r²SCAN. A superlattice of the two, relaxed in r²SCAN, lines them up. An alloy's conduction edge is the centre of its lowest unfolded valley.", "check_against_measurements": {"summary": "Against ten measured wurtzite junctions, all with GaN or ZnO as one side, changes in the barrier for holes were worse than predicting none. That comes from ScAlN on GaN, which missed a second-hand value (Jin et al., 2020, as quoted by Lonergan et al., 2026) by 0.79 eV. Our DFT code gives the same barrier within 0.01, and the cause is unchecked. Scandium was left out of these rules after that was seen. The other nine missed by 0.07 on average, where their measured barriers average only 0.11 and none is over 0.25, so they miss the bar too. Of four barriers for electrons, two came out at about half the measured value, and one at over twice it. Larger barriers are unchecked, and the gaps weren't scored.", "properties": {"barrier for electrons": {"bar": "missed, with only four measured junctions against the six needed, which were 0.18 eV off on barriers that average 0.33", "least_change_taken_as_resolved": "0.35 eV"}, "barrier for holes": {"bar": "missed, with an error in a change of 0.25 eV, or 0.09 without one junction with scandium, where predicting no change has 0.17 and the bar is half of that", "least_change_taken_as_resolved": "0.35 eV"}}, "failed": {"barrier for holes, counting one junction with scandium, which was then left out of the family": "an error in a change of 0.25 eV, against a bar of 0.09 and 0.17 for predicting no change"}}, "limits": "The atoms are at rest and the interfaces abrupt. Each layer is taken as coherent and uniform, whether or not it could be grown so. This method's gaps are mostly too small, by up to about 0.3 eV in cubic III–V compounds, 0.5 in cubic II–VI ones and 0.9 in ZnO, so it can close a narrow gap that is really open. On this polar face the layers' polarisation gives them fields. The barriers are the steps at the interfaces, without those. An alloy's small cell can split its top valence bands without any strain, which lifts its valence edge. The small cell also mixes the valleys, so the conduction edge can lie 0.3 eV above the cell's lowest level, and is then uncertain by about 0.1. The line-up is the mean over two cuts of the alloy's cell, of which the first is shown.", "definition": "A barrier is the step in energy that a carrier meets in passing from the first layer into the second, as the mean of the superlattice's two interfaces. For electrons it is the second layer's conduction edge less the first's, and for holes the first layer's valence edge less the second's.", "barriers_eV": {"HSE06": {"electrons": 0.155, "holes": 0.087}, "HSE06 with spin–orbit coupling": {"electrons": 0.155, "holes": 0.089}}, "alignment_as_calculated": "of type I, with both carriers in the first layer, though its smaller barrier is near enough to zero for the method's error to change the type", "fields_along_0001_in_the_superlattices_layers_MV_per_cm": [-0.6, 0.6], "first_layer": {"material": "GaN", "cell": "four atoms", "unstrained_a_by_Vegards_law_A": 3.182, "mean_strain_in_plane_percent": 0.0, "strain_along_growth_axis_percent": -0.0, "mean_tensile_stress_in_plane_GPa": 0.0, "mean_bond_lengths_A": {"Ga–N": 1.947}, "band_gap_eV": {"HSE06": 3.224, "HSE06 with spin–orbit coupling": 3.223}, "HSE06_valleys_above_conduction_edge_eV": {"Γ": [-0.0], "U": [2.18, 2.18, 2.18], "K": [3.11], "M": [3.15, 3.15, 3.15]}, "r2SCAN_splitting_of_top_two_valence_bands_eV": 0.004, "structure_before_relaxing": {"cell_A": [[3.182, 0.0, 0.0], [-1.591, 2.756, 0.0], [0.0, 0.0, 5.181]], "symbols": ["Ga", "N", "Ga", "N"], "positions_A": [[0.0, 1.837, 1.295], [0.0, 1.837, 3.238], [1.591, 0.919, 3.886], [1.591, 0.919, 0.648]]}, "structure_after_relaxing": {"cell_A": [[3.182, 0.0, 0.0], [-1.591, 2.756, 0.0], [0.0, 0.0, 5.181]], "symbols": ["Ga", "N", "Ga", "N"], "positions_A": [[0.0, 1.837, 1.291], [0.0, 1.837, 3.243], [1.591, 0.919, 3.881], [1.591, 0.919, 0.652]]}}, "second_layer": {"material": "Al0.125Ga0.875N", "cell": "one special quasirandom structure of 32 atoms", "unstrained_a_by_Vegards_law_A": 3.172, "mean_strain_in_plane_percent": 0.32, "strain_along_growth_axis_percent": -0.09, "mean_tensile_stress_in_plane_GPa": 1.6, "mean_bond_lengths_A": {"Al–N": 1.899, "Ga–N": 1.949}, "band_gap_eV": {"HSE06": 3.467, "HSE06 with spin–orbit coupling": 3.466}, "HSE06_valleys_above_conduction_edge_eV": {"Γ": [0.0], "U": [2.03, 2.03, 2.03], "K": [2.87], "M": [2.89, 2.9, 2.89]}, "r2SCAN_splitting_of_top_two_valence_bands_by_strain_and_the_cells_low_symmetry_eV": 0.006, "structure_before_relaxing": {"cell_A": [[6.364, 0.0, 0.0], [-3.182, 5.511, 0.0], [0.0, 0.0, 10.291]], "symbols": ["Al", "N", "Ga", "N", "Ga", "N", "Ga", "N", "Ga", "N", "Al", "N", "Ga", "N", "Ga", "N", "Ga", "N", "Ga", "N", "Ga", "N", "Ga", "N", "Ga", "N", "Ga", "N", "Ga", "N", "Ga", "N"], "positions_A": [[0.0, 1.837, 1.286], [0.0, 1.837, 3.216], [1.591, 0.919, 3.859], [1.591, 0.919, 0.643], [0.0, 1.837, 6.432], [0.0, 1.837, 8.361], [1.591, 0.919, 9.004], [1.591, 0.919, 5.788], [-1.591, 4.593, 1.286], [-1.591, 4.593, 3.216], [0.0, 3.674, 3.859], [0.0, 3.674, 0.643], [-1.591, 4.593, 6.432], [-1.591, 4.593, 8.361], [0.0, 3.674, 9.004], [0.0, 3.674, 5.788], [3.182, 1.837, 1.286], [3.182, 1.837, 3.216], [4.773, 0.919, 3.859], [4.773, 0.919, 0.643], [3.182, 1.837, 6.432], [3.182, 1.837, 8.361], [4.773, 0.919, 9.004], [4.773, 0.919, 5.788], [1.591, 4.593, 1.286], [1.591, 4.593, 3.216], [3.182, 3.674, 3.859], [3.182, 3.674, 0.643], [1.591, 4.593, 6.432], [1.591, 4.593, 8.361], [3.182, 3.674, 9.004], [3.182, 3.674, 5.788]]}, "structure_after_relaxing": {"cell_A": [[6.364, 0.0, 0.0], [-3.182, 5.511, 0.0], [0.0, 0.0, 10.3]], "symbols": ["Al", "N", "Ga", "N", "Ga", "N", "Ga", "N", "Ga", "N", "Al", "N", "Ga", "N", "Ga", "N", "Ga", "N", "Ga", "N", "Ga", "N", "Ga", "N", "Ga", "N", "Ga", "N", "Ga", "N", "Ga", "N"], "positions_A": [[0.0, 1.84, 1.289], [-0.0, 1.879, 3.19], [1.584, 0.922, 3.846], [1.553, 0.937, 0.676], [0.0, 1.844, 6.422], [-0.0, 1.839, 8.37], [1.587, 0.919, 9.016], [1.589, 0.919, 5.796], [-1.587, 4.592, 1.289], [-1.556, 4.574, 3.244], [-0.0, 3.668, 3.84], [0.0, 3.633, 0.67], [-1.582, 4.589, 6.421], [-1.586, 4.593, 8.376], [-0.0, 3.671, 9.018], [-0.0, 3.671, 5.739], [3.182, 1.836, 1.28], [3.182, 1.838, 3.225], [4.78, 0.922, 3.846], [4.811, 0.937, 0.676], [3.182, 1.835, 6.431], [3.182, 1.834, 8.385], [4.777, 0.919, 9.016], [4.775, 0.919, 5.796], [1.587, 4.592, 1.289], [1.556, 4.574, 3.244], [3.182, 3.676, 3.855], [3.182, 3.677, 0.654], [1.582, 4.589, 6.421], [1.586, 4.593, 8.376], [3.182, 3.676, 9.005], [3.182, 3.674, 5.805]]}}, "superlattice_before_relaxing": {"cell_A": [[6.364, 0.0, 0.0], [-3.182, 5.511, 0.0], [0.0, 0.0, 30.993]], "symbols": ["Ga", "N", "Ga", "N", "Ga", "N", "Ga", "N", "Ga", "N", "Ga", "N", "Ga", "N", "Ga", "N", "Ga", "N", "Ga", "N", "Ga", "N", "Ga", "N", "Ga", "N", "Ga", "N", "Ga", "N", "Ga", "N", "Ga", "N", "Ga", "N", "Ga", "N", "Ga", "N", "Ga", "N", "Ga", "N", "Ga", "N", "Ga", "N", "Al", "N", "Ga", "N", "Ga", "N", "Ga", "N", "Ga", "N", "Al", "N", "Ga", "N", "Ga", "N", "Ga", "N", "Ga", "N", "Ga", "N", "Ga", "N", "Ga", "N", "Ga", "N", "Ga", "N", "Ga", "N", "Al", "N", "Ga", "N", "Ga", "N", "Al", "N", "Ga", "N", "Ga", "N", "Ga", "N", "Ga", "N"], "positions_A": [[0.0, 1.837, 1.291], [-0.0, 1.837, 3.243], [1.591, 0.919, 3.881], [1.591, 0.919, 0.652], [0.0, 1.837, 6.471], [-0.0, 1.837, 8.423], [1.591, 0.919, 9.062], [1.591, 0.919, 5.833], [0.0, 1.837, 11.652], [-0.0, 1.837, 13.604], [1.591, 0.919, 14.243], [1.591, 0.919, 11.014], [-1.591, 4.593, 1.291], [-1.591, 4.593, 3.243], [-0.0, 3.674, 3.881], [0.0, 3.674, 0.652], [-1.591, 4.593, 6.471], [-1.591, 4.593, 8.423], [-0.0, 3.674, 9.062], [0.0, 3.674, 5.833], [-1.591, 4.593, 11.652], [-1.591, 4.593, 13.604], [-0.0, 3.674, 14.243], [0.0, 3.674, 11.014], [3.182, 1.837, 1.291], [3.182, 1.837, 3.243], [4.773, 0.919, 3.881], [4.773, 0.919, 0.652], [3.182, 1.837, 6.471], [3.182, 1.837, 8.423], [4.773, 0.919, 9.062], [4.773, 0.919, 5.833], [3.182, 1.837, 11.652], [3.182, 1.837, 13.604], [4.773, 0.919, 14.243], [4.773, 0.919, 11.014], [1.591, 4.593, 1.291], [1.591, 4.593, 3.243], [3.182, 3.674, 3.881], [3.182, 3.674, 0.652], [1.591, 4.593, 6.471], [1.591, 4.593, 8.423], [3.182, 3.674, 9.062], [3.182, 3.674, 5.833], [1.591, 4.593, 11.652], [1.591, 4.593, 13.604], [3.182, 3.674, 14.243], [3.182, 3.674, 11.014], [0.0, 1.84, 16.832], [0.0, 1.879, 18.732], [1.584, 0.922, 19.388], [1.553, 0.937, 16.218], [0.0, 1.844, 21.965], [0.0, 1.839, 23.912], [1.587, 0.919, 24.558], [1.589, 0.919, 21.339], [-1.587, 4.592, 16.832], [-1.556, 4.574, 18.787], [0.0, 3.668, 19.383], [0.0, 3.633, 16.212], [-1.582, 4.589, 21.963], [-1.586, 4.593, 23.919], [0.0, 3.671, 24.56], [0.0, 3.671, 21.281], [3.182, 1.836, 16.822], [3.182, 1.838, 18.768], [4.78, 0.922, 19.388], [4.811, 0.937, 16.218], [3.182, 1.835, 21.973], [3.182, 1.834, 23.928], [4.777, 0.919, 24.558], [4.775, 0.919, 21.339], [1.587, 4.592, 16.832], [1.556, 4.574, 18.787], [3.182, 3.676, 19.398], [3.182, 3.677, 16.197], [1.582, 4.589, 21.963], [1.586, 4.593, 23.919], [3.182, 3.676, 24.548], [3.182, 3.674, 21.347], [0.0, 1.84, 27.132], [0.0, 1.879, 29.033], [1.584, 0.922, 29.689], [1.553, 0.937, 26.518], [-1.587, 4.592, 27.132], [-1.556, 4.574, 29.087], [0.0, 3.668, 29.683], [0.0, 3.633, 26.513], [3.182, 1.836, 27.123], [3.182, 1.838, 29.068], [4.78, 0.922, 29.689], [4.811, 0.937, 26.518], [1.587, 4.592, 27.132], [1.556, 4.574, 29.087], [3.182, 3.676, 29.698], [3.182, 3.677, 26.497]]}, "superlattice_after_relaxing": {"cell_A": [[6.364, 0.0, 0.0], [-3.182, 5.511, 0.0], [0.0, 0.0, 30.993]], "symbols": ["Ga", "N", "Ga", "N", "Ga", "N", "Ga", "N", "Ga", "N", "Ga", "N", "Ga", "N", "Ga", "N", "Ga", "N", "Ga", "N", "Ga", "N", "Ga", "N", "Ga", "N", "Ga", "N", "Ga", "N", "Ga", "N", "Ga", "N", "Ga", "N", "Ga", "N", "Ga", "N", "Ga", "N", "Ga", "N", "Ga", "N", "Ga", "N", "Al", "N", "Ga", "N", "Ga", "N", "Ga", "N", "Ga", "N", "Al", "N", "Ga", "N", "Ga", "N", "Ga", "N", "Ga", "N", "Ga", "N", "Ga", "N", "Ga", "N", "Ga", "N", "Ga", "N", "Ga", "N", "Al", "N", "Ga", "N", "Ga", "N", "Al", "N", "Ga", "N", "Ga", "N", "Ga", "N", "Ga", "N"], "positions_A": [[0.0, 1.847, 1.282], [0.0, 1.841, 3.237], [1.591, 0.918, 3.872], [1.588, 0.92, 0.651], [0.0, 1.836, 6.468], [0.0, 1.837, 8.424], [1.592, 0.918, 9.063], [1.591, 0.918, 5.828], [0.0, 1.836, 11.655], [0.0, 1.836, 13.607], [1.586, 0.919, 14.258], [1.592, 0.918, 11.019], [-1.582, 4.589, 1.276], [-1.587, 4.592, 3.233], [0.0, 3.675, 3.879], [-0.0, 3.671, 0.593], [-1.592, 4.593, 6.468], [-1.592, 4.592, 8.424], [0.0, 3.674, 9.063], [0.0, 3.674, 5.833], [-1.59, 4.593, 11.661], [-1.589, 4.594, 13.618], [0.0, 3.67, 14.254], [0.0, 3.675, 11.019], [3.182, 1.837, 1.286], [3.182, 1.837, 3.238], [4.773, 0.918, 3.872], [4.776, 0.92, 0.651], [3.182, 1.838, 6.465], [3.182, 1.838, 8.422], [4.772, 0.918, 9.063], [4.773, 0.918, 5.828], [3.182, 1.835, 11.663], [3.182, 1.834, 13.622], [4.778, 0.919, 14.258], [4.772, 0.918, 11.019], [1.582, 4.589, 1.276], [1.588, 4.592, 3.233], [3.182, 3.675, 3.869], [3.182, 3.675, 0.656], [1.592, 4.593, 6.468], [1.592, 4.592, 8.424], [3.182, 3.673, 9.066], [3.182, 3.675, 5.826], [1.59, 4.593, 11.661], [1.589, 4.594, 13.618], [3.182, 3.675, 14.25], [3.182, 3.673, 11.024], [-0.0, 1.84, 16.83], [-0.0, 1.88, 18.73], [1.584, 0.922, 19.386], [1.553, 0.937, 16.218], [-0.0, 1.844, 21.963], [-0.0, 1.84, 23.913], [1.586, 0.919, 24.561], [1.589, 0.92, 21.336], [-1.587, 4.591, 16.833], [-1.556, 4.573, 18.788], [-0.0, 3.668, 19.383], [-0.0, 3.632, 16.209], [-1.582, 4.59, 21.962], [-1.585, 4.594, 23.918], [-0.0, 3.671, 24.563], [-0.0, 3.671, 21.28], [3.182, 1.835, 16.823], [3.182, 1.838, 18.767], [4.78, 0.922, 19.386], [4.811, 0.937, 16.218], [3.182, 1.834, 21.973], [3.182, 1.834, 23.928], [4.778, 0.919, 24.561], [4.775, 0.92, 21.336], [1.586, 4.591, 16.833], [1.556, 4.573, 18.788], [3.182, 3.676, 19.399], [3.182, 3.676, 16.198], [1.582, 4.59, 21.962], [1.585, 4.594, 23.918], [3.182, 3.677, 24.546], [3.182, 3.674, 21.348], [-0.0, 1.84, 27.134], [0.0, 1.881, 29.035], [1.584, 0.923, 29.693], [1.553, 0.938, 26.521], [-1.588, 4.592, 27.136], [-1.555, 4.574, 29.091], [-0.0, 3.668, 29.686], [-0.0, 3.633, 26.517], [3.182, 1.836, 27.123], [3.182, 1.838, 29.069], [4.78, 0.923, 29.693], [4.811, 0.938, 26.521], [1.588, 4.592, 27.136], [1.555, 4.574, 29.091], [3.182, 3.677, 29.702], [3.182, 3.678, 26.497]]}, "run_times": ["r²SCAN+rVV10 relaxation of a strained layer in VASP, 2 runs (4 to 32 atoms): 84 to 1,412 s each on 16 vCPUs (AMD EPYC, Intel Xeon).", "r²SCAN and HSE06 levels of a strained layer in VASP, 2 runs (4 to 32 atoms): 319 to 2,691 s each on 16 vCPUs (AMD EPYC, Intel Xeon).", "r²SCAN levels of a strained layer, without and with spin–orbit coupling, in VASP, 2 runs (4 to 32 atoms): 88 to 847 s each on 16 vCPUs (AMD EPYC, Intel Xeon).", "r²SCAN relaxation of the superlattice in VASP, 2 runs (96 atoms): 890 to 1,057 s each on 60 vCPUs (Intel Xeon)."]}